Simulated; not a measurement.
{"formula": "Sc5MgIr4", "space_group": "P4/mmm", "property": "electric field gradients and quadrupole couplings", "method": {"name": "r²SCAN", "program": "dft", "known_error": "These runs use's own PAW data, which differ from the ground state's."}, "notes": ["The gradients are for atoms at rest. Vzz is the tensor's principal value of largest size. A coupling is the size of eQVzz/h, for the isotope's tabulated quadrupole moment Q (Stone, IAEA, INDC(NDS)-0833, 2021). A site's number counts its element's sites in the structure's order.", "Spin–orbit coupling is left out, which can move the gradients at and beside Ir. In our tests it moved some heavy elements' by next to nothing, and Bi's in Bi₂Se₃ by over half."], "caution": "Some of these results are doubtful; see the notes after them.", "values": {"sites": {"Sc1": {"Vzz_1e21_V_per_m2": -0.19, "asymmetry": 0.0, "isotope": "45Sc", "quadrupole_coupling_size_MHz": 0.991, "highest_NQR_line_MHz": 0.212}, "Sc2": {"Vzz_1e21_V_per_m2": -0.17, "asymmetry": 0.0, "isotope": "45Sc", "quadrupole_coupling_size_MHz": 0.881, "highest_NQR_line_MHz": 0.189}, "Sc3": {"Vzz_1e21_V_per_m2": 1.26, "asymmetry": 0.0, "isotope": "45Sc", "quadrupole_coupling_size_MHz": 6.68, "highest_NQR_line_MHz": 1.43}, "Mg": {"Vzz_1e21_V_per_m2": 1.19, "asymmetry": 0.0, "isotope": "25Mg", "quadrupole_coupling_size_MHz": 5.75, "highest_NQR_line_MHz": 1.72}, "Ir1": {"Vzz_1e21_V_per_m2": -0.44, "asymmetry": 0.0, "Vzz_axis": "along c", "isotope": "191Ir", "quadrupole_coupling_size_MHz": 8.6, "highest_NQR_line_MHz": 4.3}, "Ir2": {"Vzz_1e21_V_per_m2": -1.72, "asymmetry": 0.0, "Vzz_axis": "along c", "isotope": "191Ir", "quadrupole_coupling_size_MHz": 33.9, "highest_NQR_line_MHz": 17.0}}}, "structure": {"cell": {"a": 3.215, "c": 17.286}, "sites": [["Sc", "1a", 0, 0, 0], ["Sc", "2g", 0, 0, 0.1866], ["Sc", "2g", 0, 0, 0.3722], ["Mg", "1d", 0.5, 0.5, 0.5], ["Ir", "2h", 0.5, 0.5, 0.0938], ["Ir", "2h", 0.5, 0.5, 0.2833]], "relaxed_in": "r²SCAN", "starting_structure": "a calculated one from the Alexandria database"}, "ground_state": {"method": "r²SCAN", "program": "dft", "energy_above_hull_meV_per_atom": 31, "magnetic_order": "none"}, "notes_on_the_results": {"notes": ["At Ir1, a coarser mesh of k-points changes the gradient by 9%.", "At Ir2, a coarser mesh of k-points changes the gradient by 11%.", "By Löwdin's projections in the DFT code, Ir1's d orbitals hold 8.12 electrons, and dxy + dx²−y² − (dxz + dyz)/2 − dz² is −0.03, with z along the axis of Vzz; Ir2's d orbitals hold 8.13 electrons, and dxy + dx²−y² − (dxz + dyz)/2 − dz² is −0.03, with z along the axis of Vzz. These counts move charge from anions to cations, so they compare only between sites with like neighbours, and to about 0.03 electron. A positive imbalance makes Vzz more positive, but uneven p orbitals, which aren't counted, often outweigh it.", "The gradient at Ir1 and Ir2 is less sure than the known error says.", "At Sc1, Sc2, Sc3 and Mg, a coarser mesh of k-points may change the gradient by up to a quarter, or by 0.04 × 10²¹ V/m² where it is small.", "The remaining notes are on the crystal's structure and ground state.", "Started from a learned potential's guess instead, DFT relaxes the crystal into another form, with space group P4/mmm and 18.31 Å³ per atom, which is 6 meV per atom lower, and which the energy above the hull doesn't count."]}, "run_times": {"this_property": ["r²SCAN single point with electric field gradients (10 atoms, 2,166 k-points): 2.7 min on 4 vCPUs (Intel Xeon).", "r²SCAN single point with electric field gradients on a coarser k-mesh as a check (10 atoms, 1,176 k-points): 71 s on 4 vCPUs (Intel Xeon).", "r²SCAN single point (10 atoms, 484 k-points): 36 s on 4 vCPUs (Intel Xeon).", "Together these used 18 vCPU-minutes."]}}